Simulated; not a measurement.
{"formula": "YAg3Sc2S6", "space_group": "C2/m", "property": "band gap", "method": {"name": "HSE06, without phonons or spin–orbit coupling, but for the values that name the coupling", "program": "dft", "known_error": "In our tests on 80 compounds of Cu or Ag, HSE06 missed the measured gap by 0.35 eV on average, and was usually too narrow."}, "notes": ["Coordinates of k are in the reciprocal axes of the conventional cell."], "structure": {"cell": {"a": 15.449, "b": 3.847, "c": 9.164, "beta": 107.83}, "sites": [["Ag", "2a", 0, 0, 0], ["Ag", "4i", 0.3257, 0, 0.5852], ["Y", "2c", 0, 0, 0.5], ["Sc", "4i", 0.3317, 0, 0.1579], ["S", "4i", 0.1603, 0, 0.0236], ["S", "4i", 0.1827, 0, 0.652], ["S", "4i", 0.4934, 0, 0.7072]], "relaxed_in": "r²SCAN", "starting_structure": "a calculated one from the Alexandria database"}, "values": {"band_gap_eV": 2.67, "gap_type": "indirect", "valence_top_at": "zone-boundary point k = (1, 0, −0.5)", "conduction_bottom_at": "zone-boundary point k = (0.5, 0.5, 0)", "least_direct_gap_eV": 2.81, "least_direct_gap_at": "zone-boundary point k = (0, 0, 0.5)", "band_gap_with_spin_orbit_eV": 2.66}, "ground_state": {"method": "r²SCAN", "program": "dft", "energy_above_hull_meV_per_atom": 31, "band_gap_eV": 1.93, "magnetic_order": "none"}, "notes_on_the_results": {"notes": ["The gap with spin–orbit coupling is HSE06's, less the 0.01 eV that the coupling takes from the gap in r²SCAN on this structure."]}, "run_times": {"this_property": ["HSE06 single point with band energies (12 atoms, 36 k-points, bands at 6 k-points): 30 s on 16 vCPUs (AMD EPYC).", "r²SCAN+SOC single point with band energies (12 atoms, 36 k-points, with a search for the band edges over many further k-points): 14 s on 16 vCPUs (AMD EPYC).", "Together these used 12 vCPU-minutes.", "Of these, the runs added for a study of the band edges with spin–orbit coupling (methods run: r²SCAN+SOC) used 3.7 vCPU-minutes.", "A calculation may also rest on runs that weren't added for it."]}}